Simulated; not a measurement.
{"formula": "Ni2MnSe6", "space_group": "C2/m", "property": "magnetocrystalline anisotropy and orbital moments", "method": {"name": "r²SCAN with spin–orbit coupling, in the projected form, by second variation, summed by tetrahedra", "program": "dft", "known_error": "On 20 ferromagnetic metals in our tests, given their measured structures and orders, it had the measured easy direction for 16 and the anisotropy constant within a factor of two for 10, but another order can reverse its sign. r²SCAN has no unique form for spins that can tilt. On 60 random magnets with small cells, in the DFT code but with smearing, older PAW data and coarser k-meshes, the spin–orbit part in its multicollinear form, which we trust less, differed from the projected form's by a median of 21%, and had the other sign for 6. In the projected form, second variation came within 10% of self-consistent runs for 56 of the 58 of those that had both."}, "notes": ["The anisotropy field is 2K/M, the magnetic hardness is √(K/μ₀M²), and the bound on the energy product is for a coercivity as large as that field.", "The anisotropy is for 0 K, and includes the dipolar energy. We haven't tested the orbital moments against measurements.", "An element's sites are numbered as they come in the structure.", "The remaining notes are on the crystal's structure and ground state.", "Without a U, r²SCAN+rVV10 can turn an insulating sulfide or selenide with moments into a metal, as r²SCAN did GaV₄S₈ in our tests, though most such metals had no gap in HSE06 either.", "r²SCAN+rVV10 can give a metal moments that are too large, or that the real one lacks, and can choose the wrong order."], "caution": "The crystal's structure or ground state is in some doubt; see the notes after the results.", "structure": {"cell": {"a": 11.382, "b": 3.516, "c": 11.525, "beta": 128.93}, "sites": [["Ni", "4i", 0.3326, 0, 0.6658], ["Mn", "2a", 0, 0, 0], ["Se", "4i", 0.1004, 0, 0.4208], ["Se", "4i", 0.2449, 0, 0.255], ["Se", "4i", 0.4239, 0, 0.091]], "relaxed_in": "r²SCAN+rVV10", "starting_structure": "a calculated one from the Alexandria database"}, "values": {"anisotropy_constant_MJ_per_m3": 0.12, "anisotropy_energy_meV_per_magnetic_atom": 0.14, "easy_axis": "[301]", "hard_axis": "[0.37 0 1]", "direction_is_clear_of_the_k_point_error": true, "anisotropy_field_T": 1.5, "magnetic_hardness_parameter": 1.92, "bound_on_the_energy_product_kJ_per_m3": 8, "spin_magnetisation_T": 0.21, "orbital_moments_μB": {"spins along [301]": {"Ni": 0.005, "Mn": 0.027, "Se2": 0.006, "Se3": 0.011}, "spins along b": {"Ni": 0.003, "Mn": 0.021, "Se2": 0.007, "Se3": 0.007}}}, "ground_state": {"method": "r²SCAN+rVV10", "program": "dft", "energy_above_hull_meV_per_atom": 35, "magnetic_order": "ferromagnetic", "kind_of_order_is_decided_in_this_method": false}, "notes_on_the_results": {"notes": ["Spin–orbit coupling is added to the collinear state by second variation. In r²SCAN the spin moments within atomic spheres are Ni 0.10, Mn 3.22, Se2 −0.07, Se3 −0.10 μB.", "The easiest direction is [301]. Spins along b cost 0.139 meV per magnetic atom more, and along [0.37 0 1], the hardest, 0.264. The barrier between the first two is K = 0.124 MJ/m³, to within about 0.042 from the k-points and how they are summed.", "In meV per magnetic atom, the energy along b less that along [301] is made of +0.199 from spin–orbit coupling in second variation with smearing, −0.028 from removing the smearing and −0.032 from the dipolar fields between the atoms (without a sample's shape). Half the change in each element's spin–orbit energy is Ni +0.011, Mn −0.022, Se +0.149. That splits what two elements cause together equally between them, and would add up to the first part if second order were exact.", "Orbital moments are means over a site's atoms, projected on orthogonalised (Löwdin) atomic orbitals, in second variation, and positive where parallel to the atom's spin.", "The dipolar part is summed over the spin density of the run without spin–orbit coupling. It leaves out each atom's field on itself, taking an atom to be all the points that lie nearest to it. With touching spheres as the atoms, it would be −0.031 meV per magnetic atom, in place of −0.032.", "In its projected form, r²SCAN sees the spin density only along the direction that is being tested, so a tilt of the spins away from that direction has no exchange field.", "The finest k-mesh has 2,304 points. The directions' energies are summed on it by tetrahedra, which have no smearing but converge more slowly with the k-mesh. The density, the spin and orbital moments and the elements' shares have a Gaussian smearing of 0.1 eV. The PAW data and the cutoff, of 528 eV, are the defaults of the DFT code.", "The remaining notes are on the crystal's structure and ground state.", "The magnetic order is undecided, since the lowest states are too close to rank with confidence."]}, "run_times": {"this_property": ["r²SCAN single point (9 atoms, 288 k-points, spin-polarised): 29 s on 8 vCPUs (Intel Xeon).", "NumPy and SciPy, dipolar sum over the spin density: 4 s on 8 vCPUs (Intel Xeon).", "r²SCAN single point with force-theorem magnetic anisotropy, continued from the converged state (9 atoms, 288 k-points, 2,304-point k-mesh for the non-self-consistent bands, spin-polarised): 4.0 min on 8 vCPUs (Intel Xeon).", "Together these used 36 vCPU-minutes."]}}